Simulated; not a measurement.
{"formula": "ScTaO4", "space_group": "P2_1/c", "property": "quasiparticle band gap", "method": {"name": "G₀W₀ from r²SCAN, without phonons or spin–orbit coupling, but for the values that name the coupling", "program": "dft", "known_error": "In our tests on 47 oxides of early transition metals, G₀W₀ from r²SCAN was nearly always too wide: by 0.3 eV on average against ten band gaps, and by 1.2 against 37 edges of absorption. With Ti, V or Cr that is probably partly because our basis is incomplete."}, "notes": ["For the gap with spin–orbit coupling, each band edge is moved as the coupling moves it in r²SCAN.", "Excitons absorb light below this gap: by some tens of meV in a covalent semiconductor, by up to several tenths of an eV in an oxide, and by 1 to 4 eV where molecular ions or separate groups, such as NO₂⁻ or VO₄³⁻, hold them.", "The DFT code gives the quasiparticle levels, and our own scripts extrapolate them in plane waves and k-points and interpolate them onto a denser mesh of k-points.", "Coordinates of k are in the reciprocal axes of the conventional cell."], "caution": "Some of these results are doubtful; see the notes after them.", "values": {"band_gap_eV": 4.56, "gap_type": "direct, or nearly so", "valence_top_at": "Γ", "conduction_bottom_at": "Γ", "least_direct_gap_eV": 4.56, "numerical_error_eV": 0.08, "quasiparticle_weight_at_valence_top": 0.76, "quasiparticle_weight_at_conduction_bottom": 0.81, "gap_between_the_same_states_in_r²SCAN_eV": 3.16, "gap_between_the_same_states_with_bare_exchange_eV": 13.4, "band_gap_with_spin_orbit_eV": 4.55, "least_direct_gap_with_spin_orbit_eV": 4.55}, "structure": {"cell": {"a": 5.706, "b": 4.775, "c": 5.677, "beta": 112.93}, "sites": [["Sc", "2a", 0, 0, 0], ["Ta", "2d", 0.5, 0, 0.5], ["O", "4e", 0.1681, 0.1828, 0.3642], ["O", "4e", 0.3626, 0.707, 0.6682]], "relaxed_in": "r²SCAN", "starting_structure": "a calculated one from the Alexandria database"}, "ground_state": {"method": "r²SCAN", "program": "dft", "energy_above_hull_meV_per_atom": 27, "band_gap_eV": 3.16, "band_gap_with_spin_orbit_eV": 3.14, "magnetic_order": "none"}, "notes_on_the_results": {"notes": ["Other k-points, in another valley or along a flat band, lie so near an edge in energy that whether the gap is direct is too close to tell. Taken at face value, the conduction band is 0.04 eV higher at a point near k = (0.32, 0, 0) than at Γ.", "On 64 k-points, with the screening and the empty bands cut off at 100 eV, G₀W₀'s gap is an unconverged 4.19 eV. Extrapolating the mesh, from 27 and 64 points, changes that by 0.00 eV. Extrapolating the basis, by runs with harder PAW files and cutoffs of up to 260 eV on a coarser mesh, and by a remainder that is fitted to higher cutoffs in small cells, changes it by +0.37 eV. The numerical error is about ±0.08 eV, mostly from the basis.", "Spin–orbit coupling changes r²SCAN's gap by under 0.02 eV.", "The remaining notes are on the crystal's structure and ground state.", "The crystal lies 27 meV per atom above another structure of this formula, one from the Materials Project in space group P2/c."]}, "run_times": {"this_property": ["G₀W₀@r²SCAN quasiparticle energies with their ground state, 4 runs (12 atoms): from 19 s (2×2×2 k-mesh, 372 bands, 100 eV screening cutoff) to 93 s (2×2×2 k-mesh, 748 bands, 165 eV screening cutoff) on 4 vCPUs (Intel Xeon), summing to 3.4 min.", "G₀W₀@r²SCAN quasiparticle energies with their ground state, 2 runs (12 atoms): 50 s (2×2×2 k-mesh, 1,418 bands, 260 eV screening cutoff) and 64 s (64 k-points, 372 bands, 100 eV screening cutoff) on 16 vCPUs.", "r²SCAN single point with band energies (12 atoms, 64 k-points, bands at 25 k-points): 10 s on 4 vCPUs (Intel Xeon).", "r²SCAN+SOC single point with band energies (12 atoms, 64 k-points, with a search for the band edges over many further k-points): 20 s on 16 vCPUs (Intel Xeon).", "Together these used 50 vCPU-minutes."]}}